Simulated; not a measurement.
{"formula": "RbIO4", "space_group": "I4_1/a", "property": "band gap", "method": {"name": "HSE06, without phonons or spin–orbit coupling, but for the values that name the coupling", "program": "dft"}, "notes": ["HSE06's band edges were sought on its k-mesh, at points where the ground state's bands lie at or near their edges, and where its own levels pointed to a narrower gap. So a place that symmetry doesn't fix is usually taken from those bands, and is only rough.", "The change that spin–orbit coupling makes to the gap is from HSE06 made self-consistent with it.", "Coordinates of k are in the reciprocal axes of the conventional cell."], "values": {"band_gap_eV": 4.57, "gap_type": "indirect, but nearly direct", "valence_top_at": "near k = (0.17, 0.19, 0)", "conduction_bottom_at": "Γ", "least_direct_gap_eV": 4.58, "least_direct_gap_at": "Γ", "band_gap_with_spin_orbit_eV": 4.57, "least_direct_gap_with_spin_orbit_eV": 4.58}, "structure": {"origin_choice": 2, "cell": {"a": 5.954, "c": 12.894}, "sites": [["Rb", "4a", 0, 0.25, 0.125], ["I", "4b", 0, 0.25, 0.625], ["O", "16f", 0.1263, 0.0386, 0.7027]], "relaxed_in": "r²SCAN", "starting_structure": "a measured one from the Crystallography Open Database"}, "ground_state": {"method": "r²SCAN", "program": "dft", "energy_above_hull_meV_per_atom": 93, "band_gap_eV": 3.26, "band_gap_with_spin_orbit_eV": 3.27, "magnetic_order": "none"}, "notes_on_the_results": {"notes": ["At their nearest, the two edges' k-points lie 0.27 Å⁻¹ apart."], "on_the_method": {"known_error": "In our tests on crystals other than halides to which it gave 4 to 6 eV, HSE06 missed 14 measured band gaps by 0.4 eV on average, nearly always too narrow, and 28 edges of absorption by as much, either way."}}, "run_times": {"this_property": ["HSE06 single point with band energies, 2 runs (12 atoms): 12 s (16 k-points, bands at 1 k-point) and 19 s (32 k-points, bands at 3 k-points) on 16 vCPUs (AMD EPYC).", "HSE06+SOC single point with band energies (12 atoms, 16 k-points, bands at 1 k-point): 54 s on 16 vCPUs (AMD EPYC).", "Together these used 23 vCPU-minutes."]}}